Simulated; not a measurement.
{"property": "XPS core-level shifts at a defect", "host": "zinc-blende GaAs", "formula": "GaAs", "space_group": "F-43m", "defect": "Be on a site of Ga next to Ga on a site of As", "symbol": "Be_Ga–Ga_As(-1)", "charge": -1, "series": ["Core-level shifts of Be in zinc-blende GaAs", "Core-level shifts of the host's atoms around a guest on a site of Ga next to Ga on a site of As in zinc-blende GaAs"], "method": "Every value is calculated by DFT, and not measured, in the plane-wave PAW program VASP 6.6.1. The cell has 216 sites, on a lattice from r²SCAN in our DFT code, with one mean-value k-point, a cutoff of 410 eV, a finer grid for the density than usual and the PAW files As_GW, Be_GW and Ga_GW. The Ga that gets a hole has Ga_d_GW instead, whose d shell is in the valence, both with the hole and without, but not in the relaxation or the table of atoms. The start is the lowest state of this charge in an earlier search of many sites, shapes and spins, in r²SCAN and HSE06. Its relaxation is in the meta-GGA r²SCAN, as a closed shell. That state's bonds, charges and core levels are used to choose at most three atoms, within 5.5 Å of the defect. On that structure, r²SCAN, the screened hybrid HSE06 and the GGA PBEsol give each one's binding energy as the difference of two total energies (ΔSCF), without and with a whole core hole. Its electron leaves the cell, the valence electrons relax, and the atoms and the other core electrons are held. The hole has no spin, and there is no spin–orbit coupling. Such an energy holds a constant of the PAW file, so only its shift is given, from a reference in the same supercell. Our own code aligns each cell with the perfect one by its far atoms' core levels, and takes out the potential of a charged defect's images, as Kumagai and Oba's point charges (Phys. Rev. B 89, 195205) in the crystal's calculated static permittivity. Bader charges are from critic2, with the smooth valence density summed in the whole density's basins, so they can differ from all-electron ones. The warm-ups start from neutral atoms' density, which in a charged cell draws a harmless warning from VASP's mixer (BRMIX).", "definitions": "A positive shift is to a higher binding energy. It's that between two peaks of one sample, with one Fermi level, in the limit of few defects. A defect that moves the Fermi level also moves all the peaks together, which isn't counted. A charged defect's own potential is counted, with no screening by free carriers or by a nearby defect of the other sign. The initial-state part is from the Kohn–Sham core level in the ground state, and the screening part is the rest, which is negative where the electrons screen the hole better than at the reference. The final state is the one that an SCF with a closed shell reached, and there are no satellites, widths or intensities. Few atoms lie beside a dilute defect, so a shift doesn't show that its peak could be seen. A small v is a vacancy.", "lab_check": "This method missed its lab check, whose mark was a mean miss of 25%. On 36 shifts of a host's atom with one or two known bonds changed, r²SCAN's mean miss was 0.63 eV, or 56% of the measured shifts' mean size (59% in HSE06 and 52% in PBEsol). Of the 34 that were measured at 0.3 eV or more, it gave 33 the right sign and 1 almost no shift, but it gave the smaller shift of Si–H in silicon the wrong sign. All are lines of O, C, Si, Ge or As, so no metal's line was checked, and none was measured at a lone defect in a bulk crystal. They are of the same bond at a surface, at an interface or in a film, where its strain, screening and charge differ. Our shift was too large in 13 of the 14 where our defect was charged (mostly O–H), and too small in 15 of the 22 where it was neutral. On 6 shifts between two forms of a guest, mostly in heavily doped or implanted samples, r²SCAN's mean miss was 2.55 eV (89%), with every sign right. Most of that miss is from two shifts in SiO₂ between forms of opposite charge, which it made about 2.5 times too large.", "known_error": "In our tests in r²SCAN, a cell about twice as large moved 35 shifts at 16 charged defects by a mean 0.02 eV (1.5% of their mean size) and at most 0.08, and 12 shifts at 6 neutral ones by a mean 0.04 eV (6%) and at most 0.15, at a deep defect in silicon. A cutoff of 600 eV with harder PAW files for the light elements moved 20 shifts by a mean 0.01 eV (0.7%). Like atoms' core levels in the perfect cells differ by up to 0.04 eV, and mostly by under 0.01, so a shift of under 0.1 eV means little. Searching 61 defects again, with three times the random moves, found a lower state at 7 of their 183 stable charges (4%).", "notes": ["With one k-point, atoms that should be alike beside a deep defect in silicon can differ in their places and shifts, and the most shifted of them is the one given. This host's narrow gap probably gives it the same error.", "For Be 1s, r²SCAN's initial-state shifts are rough, and so are its screening parts. The whole shifts aren't affected.", "This PAW file for As freezes the shallow 3d shell that holds the hole, which can put its shifts off, above all beside O or F. "], "lines": [{"line": "Be 1s", "atom": "Be2", "which": "the defect's own Be", "neighbours_in_r²SCAN": "3 As at 2.21 Å", "Bader_charge_in_r²SCAN_e": 1.53, "against": "the line of Be_Ga(-1) in the same crystal", "note": "With the hole the far atoms feel only part of the charge that they do of a hole in the perfect crystal (71% in PBEsol). So some charge may have fallen towards that hole, or another final state may lie close by, and this shift is less sure. With the hole in the reference the far atoms feel only part of the charge that they do of a hole in the perfect crystal (69% in PBEsol). So some charge may have fallen towards that hole, or another final state may lie close by, and this shift is less sure.", "shift_eV": {"r²SCAN": 0.49, "HSE06": 0.57, "PBEsol": 0.4}, "agreement_between_methods": "The three methods agree on the sign. They span 0.17 eV, or 35% of their mean size.", "alignment_and_images_included_in_r²SCAN_eV": 0.0, "reference_sites_in_r²SCAN": [{"neighbours": "4 As at 2.29 to 2.30 Å", "Bader_charge_e": 1.54}]}, {"line": "Ga 2p", "atom": "Ga1", "which": "part of the defect itself, on no site of Ga's own or sharing one", "neighbours_in_r²SCAN": "3 Ga at 2.38 Å", "Bader_charge_in_r²SCAN_e": 0.06, "against": "the line of Ga in the perfect crystal", "note": "With the hole the far atoms feel only part of the charge that they do of a hole in the perfect crystal (70% in r²SCAN and 61% in PBEsol). So some charge may have fallen towards that hole, or another final state may lie close by, and this shift is less sure.", "shift_eV": {"r²SCAN": -1.04, "HSE06": -0.99, "PBEsol": -0.97}, "agreement_between_methods": "The three methods agree on the sign. They span 0.07 eV, or 7% of their mean size.", "parts_in_r²SCAN_eV": {"initial_state": -0.8, "screening": -0.24}, "alignment_and_images_included_in_r²SCAN_eV": -0.19, "reference_sites_in_r²SCAN": [{"neighbours": "4 As at 2.45 Å", "Bader_charge_e": 0.67}]}, {"line": "As 3d", "atom": "As3", "which": "the As whose bonds the defect changes most, or one of several such, which is on or near a site of its own, 2.2 Å from the nearest part of the defect", "neighbours_in_r²SCAN": "1 Be at 2.21 Å and 3 Ga at 2.46 to 2.47 Å", "Bader_charge_in_r²SCAN_e": -1.03, "against": "the line of As in the perfect crystal", "shift_eV": {"r²SCAN": -0.28, "HSE06": -0.28, "PBEsol": -0.28}, "agreement_between_methods": "The three methods agree on the sign. They span 0.00 eV, or 0% of their mean size.", "parts_in_r²SCAN_eV": {"initial_state": -0.32, "screening": 0.04}, "alignment_and_images_included_in_r²SCAN_eV": -0.19, "reference_sites_in_r²SCAN": [{"neighbours": "4 Ga at 2.45 Å", "Bader_charge_e": -0.67}]}], "structure_in_r²SCAN": {"shape": "One Ga lies on a 4-fold site of As, with 3 Ga at 2.38 Å. One Be lies 0.51 Å from a 4-fold site of Ga, with 3 As at 2.21 Å. Those two atoms are 3.20 Å apart.", "largest_force_eV_per_Å": 0.03, "triplet_above_the_closed_shell_at_this_structure_and_k_point_eV": 1.03, "references": {"Be_Ga(-1)": "One Be lies on a 4-fold site of Ga, with 4 As at 2.29 to 2.30 Å."}, "primitive_cell_Å": ["2.8340 -2.8341 0.0000", "-2.8340 0.0000 -2.8340", "2.8340 2.8341 0.0000"], "supercell_matrix": [[3, 6, 3], [3, 0, 3], [3, 0, -3]], "nearest_image_Å": 17}, "run_times": ["r²SCAN relaxation in VASP, with core levels and a triplet's single point, 2 runs (216 atoms): 1,097 to 1,632 s each on 16 vCPUs (AMD EPYC).", "r²SCAN relaxation of the perfect cell in VASP, with core levels (216 atoms): 655 s on 16 vCPUs (AMD EPYC).", "r²SCAN single point in VASP, and its Bader charges in critic2, 3 runs (216 atoms): 976 to 1,088 s each on 16 vCPUs (AMD EPYC, Intel Xeon).", "r²SCAN single points without a core hole and with each, in VASP, from a semilocal warm-up, 5 runs (216 atoms): 706 to 1,591 s each on 16 vCPUs (AMD EPYC, Intel Xeon).", "HSE06 single point without a core hole, in VASP, from a semilocal warm-up, 5 runs (216 atoms): 1,531 to 2,547 s each on 16 vCPUs (AMD EPYC).", "HSE06 single point with a core hole, in VASP, from a semilocal warm-up, 6 runs (216 atoms): 1,613 to 3,359 s each on 16 vCPUs (AMD EPYC, Intel Xeon).", "PBEsol single points without a core hole and with each, in VASP, from a semilocal warm-up, 5 runs (216 atoms): 487 to 751 s each on 16 vCPUs (AMD EPYC, Intel Xeon).", "PBEsol single point without a core hole, in VASP, from a semilocal warm-up (216 atoms): 140 s on 16 vCPUs (Intel Xeon)."]}